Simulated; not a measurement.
{"material": "amorphous Ti₆₂Hf₂₄Lu₁₄ oxide", "nominal_atomic_percent": {"Hf": 8.19, "Lu": 4.78, "O": 65.87, "Ti": 21.16}, "how_its_cells_were_made": "The learned potential PET-MAD-S 1.6 cooled 6 melts of about 99 atoms (starting temperature 3000 to 4200 K) at 67 to 93 K/ps, with its pressure corrected to DFT's, to 45% of their starting temperature, and then to 300 K in a few ps. VASP, in r²SCAN+rVV10 without spin, then relaxed each glass's atoms and volume at 0 K. Springs kept the hot anions from pairing. So fast a quench leaves more disorder than a real glass has, and the composition may really crystallise or unmix.", "cell": "Number 4 of 6. One cell's values scatter about the glass's.", "atoms_in_the_cell": {"Hf": 9, "Lu": 4, "O": 66, "Ti": 21}, "structure": {"method": "A learned potential's quench, last relaxed in r²SCAN+rVV10 by our DFT code.", "cubic_cell_side_angstrom": 10.445, "positions_angstrom": {"Hf": [[9.91, 4.08, 1.2], [6.79, 9.91, 0.91], [0.32, 9.0, 8.97], [3.97, 4.14, 9.0], [6.0, 1.39, 8.81], [9.45, 1.53, 9.71], [8.2, 6.24, 6.93], [5.66, 1.74, 4.0], [6.09, 3.73, 1.39]], "Lu": [[8.9, 1.19, 6.49], [1.78, 6.43, 0.42], [2.5, 6.6, 4.07], [4.24, 9.1, 9.3]], "O": [[3.33, 6.84, 2.01], [5.42, 8.28, 1.2], [2.44, 1.8, 0.81], [9.16, 10.26, 8.44], [7.66, 1.25, 4.62], [8.14, 5.22, 5.11], [5.65, 6.24, 5.27], [4.12, 4.5, 0.7], [6.84, 7.96, 3.9], [0.55, 0.27, 10.14], [0.55, 0.13, 2.5], [4.97, 2.94, 7.46], [8.13, 0.1, 2.45], [2.01, 2.47, 3.38], [10.44, 3.35, 9.83], [2.27, 9.41, 8.42], [10.43, 1.91, 7.82], [8.65, 9.58, 5.75], [1.95, 2.85, 6.44], [3.87, 6.86, 9.84], [4.04, 2.15, 5.17], [5.78, 3.25, 9.81], [6.98, 0.41, 7.34], [2.8, 2.54, 8.67], [9.77, 6.11, 0.59], [8.22, 8.24, 0.86], [8.88, 7.76, 8.54], [0.55, 4.84, 7.27], [9.29, 8.7, 3.55], [4.63, 2.7, 2.47], [5.97, 5.5, 2.37], [3.66, 4.8, 4.64], [0.54, 8.36, 0.75], [1.48, 4.47, 1.53], [3.06, 9.27, 0.78], [0.42, 9.09, 6.91], [6.59, 4.99, 7.44], [3.7, 5.23, 7.34], [4.05, 8.25, 4.11], [6.98, 7.82, 6.75], [6.12, 3.55, 4.92], [7.96, 4.0, 0.43], [10.22, 1.28, 4.6], [4.24, 8.51, 6.91], [9.79, 6.83, 5.68], [0.56, 6.71, 3.04], [9.55, 3.74, 3.23], [2.13, 7.16, 6.17], [2.98, 0.08, 2.94], [4.39, 0.47, 7.92], [7.58, 0.95, 10.25], [8.59, 6.21, 2.86], [6.56, 6.06, 10.19], [1.38, 9.04, 4.56], [5.62, 10.38, 2.61], [5.92, 9.98, 5.08], [2.1, 4.86, 9.29], [2.48, 0.33, 5.89], [7.14, 2.56, 2.62], [5.18, 0.35, 10.36], [7.95, 2.59, 8.3], [6.53, 8.95, 9.28], [9.57, 2.03, 1.35], [1.12, 7.13, 8.87], [1.09, 4.86, 4.63], [8.73, 5.36, 8.69]], "Ti": [[7.38, 4.17, 8.99], [1.07, 3.32, 8.24], [4.81, 6.55, 0.9], [10.18, 8.55, 5.25], [6.93, 6.13, 3.82], [5.38, 8.26, 5.51], [9.77, 7.73, 2.02], [3.49, 1.7, 6.93], [8.9, 1.8, 3.07], [9.8, 5.41, 4.14], [1.88, 6.0, 7.63], [8.24, 6.78, 10.11], [7.6, 9.21, 7.9], [5.18, 4.54, 6.01], [4.14, 9.19, 2.47], [7.63, 9.72, 4.12], [1.75, 0.07, 1.14], [2.38, 9.07, 6.57], [2.86, 3.17, 1.79], [2.36, 3.53, 4.84], [1.45, 0.51, 4.05]]}}, "density": {"method": "The volume that VASP's r²SCAN+rVV10 gave after the learned potential's quench.", "known_error": "It was 4% from the measured density (root mean square) in 45 oxide glasses and dense films.", "g_per_cm3": 6.36}, "thermal_conductivity": {"method": "Calculated by the harmonic theory of Allen and Feldman, in r²SCAN+rVV10 without spin, by our plane-wave PAW DFT code. That relaxed the cell's atoms again at its volume, to 0.003 eV/Å, and found its force constants by perturbation theory, at 500 eV and Γ. They were interpolated to 4×4×4 wavevectors, with the long-ranged forces of the Born charges. A mode's diffusivity sums its couplings to the others by the heat flux, and we gave that sum's delta function a Gaussian's standard deviation of 1.2 meV, which is four spacings of the lower half of the modes. The modes have Bose–Einstein statistics, and the structure is frozen at every temperature. Anharmonicity, the long free paths of sound waves, any electrons' heat and a film's interfaces are left out.", "known_error": "It usually reads low, and it failed its check on films. For about 55 bulk oxide glasses at room temperature, it gave a median 0.8 of the measured value, and 0.65 to 1.1 for eight in ten. About a quarter of those were measured as diffusivities, which we multiplied by our own heat capacities. For 19 oxide and nitride films the median was 0.8 too, but that range was 0.5 to 1.6, and it predicted the changes between one laboratory's films no better than assuming none. In–Zn and In–Ga–Zn oxides read 0.45 to 0.75, and no oxide of Hf or Zr could be checked. Other temperatures are nearly unchecked, and the cold values can be much lower still, as Si₃N₄'s was at 100 K.", "at_300_k_w_per_m_k": 0.997, "along_x_y_and_z_at_300_k_w_per_m_k": [1.06, 1.01, 0.925], "by_temperature_w_per_m_k": {"100 K": 0.429, "150 K": 0.637, "200 K": 0.796, "250 K": 0.913, "300 K": 0.997, "400 K": 1.1, "500 K": 1.16, "600 K": 1.2}}, "dielectric_response": {"method": "Perturbation theory in r²SCAN+rVV10 by our DFT code, on a shifted 2×2×2 mesh, with the ions' part from the harmonic modes at Γ. One soft mode can dominate that part in a cell.", "known_error": "These weren't themselves checked against measurements. In 356 oxide cells both constants were a median 2% above those of a method in VASP, whose static constant erred by about 25% against measured oxides. That one was 1.6 to 1.8 times too high for five of nine films with much La or Zr, and only 0.4 to 0.6 of the four highest measured constants, those of Nb₂O₅, SrTa₂O₆, LaLuO₃ and a bismuth borate.", "electronic_dielectric_constant": 5.16, "static_dielectric_constant": 26.7, "mean_born_charges_e": {"Hf": 5.23, "Lu": 4.1, "O": -2.57, "Ti": 5.05}}, "run_times": ["r²SCAN+rVV10 relaxation, perturbation theory with a field and Allen–Feldman sums in our DFT code (100 atoms): 587 s on 16 vCPUs (AMD EPYC)."]}